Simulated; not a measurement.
{"formula": "Ba2CaOs3O12", "space_group": "C2", "property": "magnetic ground state among collinear orders", "method": {"name": "r²SCAN", "program": "dft", "known_error": "On insulators without a U in our tests, it told rightly whether a magnet has a net moment or is an antiferromagnet in 124 of 135, missed measured ordered moments by 0.4 μB on average, and gave an order to 9 of 22 that really have none. Its competing phases and elements may have used any of our builds. Put on one zero, their energies agreed within 0.13 meV per atom in nine of ten, but about one magnetic run in fifty ended in another state."}, "notes": ["The moments are spins alone, and a site's is that within a sphere whose radius is about 0.4 of its atom's shortest bond.", "A label such as Os2 counts that element's sites, in the structure's order.", "The values leave out spin–orbit coupling.", "The ground state's band edges weren't searched for again with spin–orbit coupling, so its gap with that may be too wide. The ground state's two gaps alone don't show whether spin–orbit coupling has inverted the bands."], "caution": "Some of these results are doubtful; see the notes after them.", "structure": {"cell": {"a": 11.748, "b": 7.27, "c": 6.663, "beta": 121.37}, "sites": [["Ba", "4c", 0.111, 0, 0.3742], ["Ca", "2a", 0, 0.4821, 0], ["Os", "2b", 0, 0.5044, 0.5], ["Os", "4c", 0.2459, 0.7524, 0.9973], ["O", "4c", 0.0575, 0.6968, 0.7392], ["O", "4c", 0.0682, 0.3083, 0.7599], ["O", "4c", 0.1486, 0.4736, 0.5078], ["O", "4c", 0.171, 0.9922, 0.9667], ["O", "4c", 0.2022, 0.6674, 0.2036], ["O", "4c", 0.2073, 0.2829, 0.2195]], "relaxed_in": "r²SCAN", "starting_structure": "a calculated one from the Alexandria database"}, "values": {"magnetic_order": "antiferromagnetic", "kind_of_order_is_decided_in_this_method": false, "net_moment_μB_per_formula_unit": 0.0, "site_moments_μB": {"Os2": [0.05, -0.05], "O2": [0.04, -0.04], "O5": [0.03, -0.03], "O6": [0.06, -0.06]}}, "ground_state": {"method": "r²SCAN", "program": "dft", "energy_above_hull_meV_per_atom": 25}, "notes_on_the_results": {"notes": ["Its moments are too faint for the states to be ranked, so the kind of order isn't decided.", "The crystal's relaxation began in space group R-3m with 18 atoms in the primitive cell, and didn't keep that symmetry.", "Spins are opposed in all of the Os2–Os2 pairs at 3.64 Å. The spins form alternating (010) layers, 3.6 Å apart.", "This is the lowest state found from 13 collinear starts. With the two compared states relaxed and with the full k-points, this state lies 269 meV per magnetic atom below parallel spins. The atoms that count as magnetic here are 2/3 of the Os.", "This order's structure is far from that of the state with which it's compared, and no relaxation from it ended with parallel spins, so their difference needn't be a coupling of the spins.", "In r²SCAN, a gap as narrow as this crystal's is often half the real one, or less."]}}